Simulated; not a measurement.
{"formula": "SiPI", "space_group": "Pca2_1", "property": "Bader charges", "method": {"name": "r²SCAN+rVV10, with Bader's analysis of the density", "program": "our DFT code", "known_error": "In our tests on over 100 crystals, our DFT code's and VASP's mean charges of an element differed by 0.01 e in the median, and by about 0.3 e at most, in perchlorates, where our DFT code's match a calculation with all the electrons."}, "notes": ["A Bader charge is not an oxidation state: in a salt it's usually smaller, and in an alloy it also counts how the atoms share the space.", "Our own script averages the atoms' charges, and gives any maximum of the density on a bond between two like atoms of a non-metal or metalloid to those atoms.", "The values leave out spin–orbit coupling.", "The remaining notes are on the crystal's structure and ground state.", "The gap in r²SCAN+rVV10 is typically 20 to 30% too narrow, by our tests.", "With spin–orbit coupling a gap in r²SCAN+rVV10 is usually too narrow, so it needn't be nearer the real one than the gap without."], "values": {"mean_charges_e": {"Si": 2.03, "P": -1.53, "I": -0.49}, "mean_basin_volumes_Å3": {"Si": 9.4, "P": 29.7, "I": 46.3}}, "structure": {"cell": {"a": 6.322, "b": 9.075, "c": 5.955}, "sites": [["Si", "4a", 0.0954, 0.0999, 0], ["P", "4a", 0.0668, 0.1049, 0.3801], ["I", "4a", 0.0233, 0.652, 0.3877]], "relaxed_in": "r²SCAN+rVV10", "starting_structure": "a calculated one from the Alexandria database"}, "ground_state": {"method": "r²SCAN+rVV10", "program": "our DFT code", "energy_above_hull_meV_per_atom": 22, "magnetic_order": "none"}, "run_times": {"this_property": ["Our DFT code, r²SCAN+rVV10 single point with Bader charges (12 atoms, 120 k-points): 58 s on 4 vCPUs (Intel Xeon)."]}}